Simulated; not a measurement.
{"formula": "HfSiAs", "space_group": "P4/nmm", "property": "Bader charges", "method": {"name": "r²SCAN, with Bader's analysis of the density", "program": "our DFT code", "known_error": "In our tests on over 100 crystals, our DFT code's and VASP's mean charges of an element differed by 0.01 e in the median, and by about 0.3 e at most, in perchlorates, where our DFT code's match a calculation with all the electrons."}, "notes": ["A Bader charge is not an oxidation state: in a salt it's usually smaller, and in an alloy it also counts how the atoms share the space.", "Our own script averages the atoms' charges, and gives any maximum of the density on a bond between two like atoms of a non-metal or metalloid to those atoms.", "Electrons between the atoms, as in an electride, count as an atom's unless the density has a maximum there.", "The values leave out spin–orbit coupling."], "structure": {"origin_choice": 2, "cell": {"a": 3.585, "c": 8.246}, "sites": [["Hf", "2c", 0.25, 0.25, 0.2637], ["Si", "2a", 0.75, 0.25, 0], ["As", "2c", 0.25, 0.25, 0.616]], "relaxed_in": "r²SCAN", "starting_structure": "a calculated one, made by putting other elements into a structure from the Materials Project or the Crystallography Open Database and relaxing it with the learned potential PET-OMat"}, "values": {"mean_charges_e": {"Hf": 1.65, "Si": -0.6, "As": -1.06}, "mean_basin_volumes_Å3": {"Hf": 13.3, "Si": 17.8, "As": 21.9}}, "ground_state": {"method": "r²SCAN", "program": "our DFT code", "energy_above_hull_meV_per_atom": 21, "magnetic_order": "none"}, "run_times": {"this_property": ["Our DFT code, r²SCAN single point with Bader charges (6 atoms, 784 k-points): 15 s on 4 vCPUs (AMD EPYC)."]}}